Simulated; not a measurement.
{"formula": "CaIn8", "space_group": "I4/mmm", "property": "relaxed structure and formation energy", "method": {"name": "r²SCAN", "program": "dft", "known_error": "On alloys and other crystals with few anions or none in our tests, it missed measured formation enthalpies by 0.05 eV per atom and volumes by 1.5% on average. Its competing phases and elements may have used any of our builds. Put on one zero, their energies agreed within 0.13 meV per atom in nine of ten, but about one magnetic run in fifty ended in another state."}, "notes": ["A learned potential took the relaxation's first steps, and DFT finished it. No distortion of lower symmetry was looked for, except any that an order of spins or orbitals brings, so the crystal may be unstable against one.", "The hull is built from a list of measured and predicted phases of these elements, in the same method. Most of those were relaxed by a learned potential and then loosely by DFT, which in a few left the potential's cell as it was.", "The states at the Fermi level are averaged over about 0.1 eV.", "A label such as In1 counts that element's sites, in the structure's order.", "The formation energy is relative to fcc Ca and tetragonal In.", "Our list of phases has no other structure of this formula, so none was compared."], "caution": "Some of these results are doubtful; see the notes after them.", "values": {"formation_energy_eV_per_atom": -0.16, "energy_above_hull_meV_per_atom": 50, "cohesive_energy_eV_per_atom": 2.52, "band_gap_eV": 0.0, "states_at_fermi_level_per_eV_per_atom": 0.42, "unenhanced_sommerfeld_coefficient_mJ_per_K2_per_mol_of_atoms": 1.0, "density_g_per_cm3": 6.71, "volume_Å3_per_atom": 26.35, "magnetic_order": "none", "dimensions_of_bonding": 3, "is_polar": false, "nearest_neighbours_Å": {"In–In": 3.22, "Ca–In": 3.38}, "neighbours": {"Ca": "12 In (4 at 3.38 and 8 at 3.40 Å) [cuboctahedron]", "In1": "10 In at 3.24 to 3.44 Å and 2 Ca at 3.40 Å [cuboctahedron]", "In2": "11 In at 3.22 to 3.37 Å and 1 Ca at 3.38 Å [cuboctahedron]"}, "lowest_mixture_of_other_formulas": [{"formula": "In", "space_group": "Cmce", "share_of_atoms": 0.667, "formation_energy_eV_per_atom": -0.019, "lies_below_the_elements_reference": true, "structure_is_by_analogy": true}, {"formula": "CaIn2", "space_group": "P6_3/mmc", "share_of_atoms": 0.333, "formation_energy_eV_per_atom": -0.594, "structure_is_from": "the Materials Project"}], "energy_above_that_mixture_meV_per_atom": 50}, "structure": {"cell": {"a": 9.983, "c": 4.76}, "sites": [["Ca", "2a", 0, 0, 0], ["In", "8h", 0.3279, 0.3279, 0], ["In", "8i", 0.3389, 0, 0]], "relaxed_in": "r²SCAN", "before_relaxation": {"source": "a calculated one from the Alexandria database", "space_group": "I4/mmm", "cell": {"a": 10.233, "c": 4.644}, "sites": [["Ca", "2a", 0, 0, 0], ["In", "8h", 0.3288, 0.3288, 0], ["In", "8i", 0.3373, 0, 0]]}}, "notes_on_the_results": {"notes": ["In a separate calculation of its elastic constants at 0 K, a strain lowered the structure's energy, so it came out mechanically unstable. These values are for it undistorted.", "The relaxed crystal is itself among the listed phases, one from Alexandria.", "No moments survive from a start with parallel spins."]}, "run_times": {"relaxation_and_ground_state": ["The learned potential PET-MAD, first guess at the structure, which DFT may not use (9 atoms): 10 s on 4 vCPUs (Intel Xeon).", "r²SCAN single point, 4 runs (9 atoms): from 10 s (160 k-points, light settings) to 14 s (160 k-points, spin-polarised, light settings) on 4 vCPUs (AMD EPYC), summing to 49 s.", "r²SCAN relaxation (9 atoms, 160 k-points, 6 steps): 22 s on 4 vCPUs (AMD EPYC).", "r²SCAN relaxation (9 atoms, 360 k-points, 5 steps): 10 s on 16 vCPUs (AMD EPYC).", "r²SCAN single point with band energies (9 atoms, 180 k-points, bands at 129 k-points): 12 s on 16 vCPUs (AMD EPYC).", "Together these used 11 vCPU-minutes."]}}